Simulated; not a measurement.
{"formula": "CaGaSi", "space_group": "P6_3/mmc", "property": "orbital make-up of the electronic states", "method": {"name": "r²SCAN, with Löwdin's projections of the states", "program": "our DFT code", "known_error": "In our tests on 61 crystals, our DFT code and VASP agreed within 0.05 eV on a centre and 1 point on a share nine times in ten, but another choice of orbitals often changes a share by 10 to 60% of itself, and typically moves a centre by 0.1 eV, or by 0.3 for an early metal's d and 0.7 for a metal's p."}, "notes": ["Our DFT code projects the states on free atoms' orbitals, made orthogonal by Löwdin's method, and our own script averages over energy, so counts and shares are approximate.", "A shell's centre is the mean energy of the middle 80% of its filled states, over all its element's atoms, and its marks are the means around their 10% and 90% points. Its count includes its share of the bonds, so a formally empty shell has one too.", "Energies are from the Fermi level, and states are counted down to −17 eV. A shell may have gaps between its marks, so its centre is a mean and needn't be a level. Weight in a distant band can pull a mark far out, and the centre too.", "Densities of states are of both spins, and are converged to about 5%, except beside narrow peaks and in dips. Those at the Fermi level are averaged over about 0.1 eV, so beside a steep edge they take in its tail.", "The rest of the states lies in shells that aren't named, such as most elements' outer s, or in no orbital, as between the atoms. Most metals' empty p shells aren't projected on, so their neighbours' counts and shares take in part of that weight.", "The empty d shell of Ca is projected on for the shares, and not for the counts.", "The d shell of Ca is wide enough to take in part of the neighbours' states, so its weight at the Fermi level can be too high."], "structure": {"cell": {"a": 4.104, "c": 17.701}, "sites": [["Ca", "2a", 0, 0, 0], ["Ca", "2b", 0, 0, 0.25], ["Ga", "4f", "1/3", "2/3", 0.1394], ["Si", "4f", "1/3", "2/3", 0.6152]], "relaxed_in": "r²SCAN", "starting_structure": "a calculated one from the Alexandria database"}, "values": {"filled_shells": {"Ga 4s": {"electrons_per_atom": 1.1, "centre_eV": -7.69, "lower_mark_eV": -10.5, "upper_mark_eV": -3.6}, "Ga 4p": {"electrons_per_atom": 2.6, "centre_eV": -3.6, "lower_mark_eV": -8.7, "upper_mark_eV": -0.9}, "Si 3p": {"electrons_per_atom": 3.3, "centre_eV": -3.27, "lower_mark_eV": -7.2, "upper_mark_eV": -1.4}}, "states_at_the_fermi_level_per_eV_per_atom": 0.39, "mean_states_per_eV_per_atom_in_ranges_from_the_fermi_level": {"−1.5 to 0 eV": 0.23, "−0.3 to 0 eV": 0.35, "0 to 0.3 eV": 0.35, "0 to 1.5 eV": 0.37}, "shares_at_the_fermi_level_percent": {"Ca 3d": 46, "Ga 4p": 24, "Si 3p": 17, "Ga 4s": 3, "the rest": 11}, "states_at_the_fermi_level_per_eV_per_atom_of_its_element": {"Ca 3d": 0.54, "Ga 4s": 0.035, "Ga 4p": 0.28, "Si 3p": 0.2}}, "ground_state": {"method": "r²SCAN", "program": "our DFT code", "energy_above_hull_meV_per_atom": 0, "magnetic_order": "none"}, "notes_on_the_results": {"notes": ["Within 1.5 eV of the Fermi level the density of states, per eV and atom and averaged over about 0.1 eV, is highest (0.54) at the upper end of that range. Within 1.5 eV of the Fermi level it is lowest (0.13) at −0.55 eV."]}, "run_times": {"this_property": ["Our DFT code, r²SCAN single point with density of states, 2 runs (12 atoms, 300 k-points, 1,444-point k-mesh for the density of states): 10 to 35 s each on 16 vCPUs.", "Of these, the runs added for the analysis of the shells (methods run: r²SCAN) used 2.7 vCPU-minutes.", "Of these, the runs added for the analysis of the Fermi level (methods run: r²SCAN) used 9.3 vCPU-minutes.", "A calculation may also rest on runs that weren't added for it."]}}